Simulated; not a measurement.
{"formula": "LiC5H3O2N4·2H2O", "space_group": "P1", "property": "surface energy and band edges", "of": {"face": "(1 1 -1)", "terminations": ["LiH, with O at 0.14 Å beneath it as cut", "H, with O at 0.42 Å beneath it as cut"]}, "method": {"name": "r²SCAN+rVV10 on a slab", "program": "dft"}, "notes": ["The slab's two sides differ, so its energy and stress are their means, and any pair of numbers is in the order of the terminations.", "The slab is bare and stoichiometric. A learned potential (PET-OMat) chose its cut.", "The remaining notes are on the crystal's structure and ground state.", "The gap in r²SCAN+rVV10 is typically 20 to 30% too narrow, by our tests."], "caution": "Some of these results are doubtful; see the notes after them.", "values": {"mean_surface_energy_J_per_m2": null, "ionisation_energy_eV": null, "electron_affinity_eV": null}, "structure": {"cell": {"a": 4.434, "b": 5.44, "c": 8.351, "alpha": 105.48, "beta": 103.2, "gamma": 94.7}, "sites": [["Li", "1a", -0.0038, 0.0018, 0.0005], ["C", "1a", 0.1162, 0.6483, 0.5011], ["C", "1a", 0.2314, 0.6192, 0.7643], ["C", "1a", 0.7942, 0.9838, 0.5326], ["C", "1a", 0.93, 0.7681, 0.264], ["C", "1a", 0.9769, 0.822, 0.6062], ["O", "1a", 0.3772, 0.2153, 0.166], ["O", "1a", 0.6456, 0.1468, 0.6044], ["O", "1a", 0.7402, 0.2554, 0.9455], ["O", "1a", 0.8858, 0.7556, 0.1067], ["N", "1a", 0.0528, 0.8007, 0.7713], ["N", "1a", 0.1019, 0.6138, 0.3342], ["N", "1a", 0.2767, 0.5209, 0.6047], ["N", "1a", 0.7877, 0.9469, 0.3617], ["H", "1a", 0.3025, 0.3752, 0.2219], ["H", "1a", 0.3364, 0.5517, 0.8715], ["H", "1a", 0.4111, 0.3791, 0.5733], ["H", "1a", 0.4986, 0.2528, 0.0886], ["H", "1a", 0.6471, 0.0503, 0.2973], ["H", "1a", 0.6917, 0.2129, 0.8187], ["H", "1a", 0.8249, 0.4414, 0.993]], "relaxed_in": "r²SCAN+rVV10", "starting_structure": "a measured one from the Crystallography Open Database", "slab": {"atoms": 126, "thickness_A": 19.8, "surface_cell": {"a": 7.29, "b": 8.67, "gamma": 63.8}}}, "ground_state": {"method": "r²SCAN+rVV10", "program": "dft", "energy_above_hull_meV_per_atom": 81, "magnetic_order": "none"}, "notes_on_the_results": {"notes": ["Those differ slightly, which adds to the error of any difference between the runs, and can by itself fail a check.", "As cut, the slab has an electric field inside, from a polar cut or from charge that passes between its sides, and it wasn't relaxed. Another termination of this face needn't have one. Such a field tilts a slab's levels, and makes its energy depend on its thickness. So its figures are unreliable, and none is given as a value.", "The cut breaks 1.8 Li–O (1.88 Å) bonds per nm², besides 1.8 H···O (1.78 Å) hydrogen bonds, for the two new faces together.", "The remaining notes are on the crystal's structure and ground state.", "Its volume ends 5% smaller than in the measured structure from which it began. The calculation leaves out thermal and zero-point expansion."], "on_the_method": {"known_error": "None applies, since it gives no value."}}, "run_times": {"this_property": ["The learned potential PET-OMat, first guess at the structure, which DFT may not use (21 atoms): 12 s on 4 vCPUs (Intel Xeon).", "The learned potential PET-OMat, screening and relaxations of candidate slabs, 5 runs (at most 128 atoms): from 2.9 min (1 face) to 11 min (15 faces) on 16 vCPUs (Intel Xeon), summing to 28 min.", "r²SCAN+rVV10 single point, 18 runs: from 7 s (21 atoms, 81 k-points) to 5.5 min (126 atoms, 56 k-points, cell with vacuum) on 16 vCPUs, summing to 24 min.", "r²SCAN+rVV10 single point, 2 runs (84 atoms, cell with vacuum): 3.0 min (15 k-points) and 5.9 min (91 k-points) on 16 vCPUs.", "r²SCAN+rVV10 single point with band energies, 2 runs (21 atoms, bands at 1 k-point): 14 s (36 k-points) and 17 s (48 k-points) on 4 vCPUs (Intel Xeon).", "HSE06 single point with band energies (21 atoms, 36 k-points, bands at 4 k-points): 16 s on 16 vCPUs (Intel Xeon).", "Together these used 16 vCPU-hours.", "These runs were for 6 cuts of its faces together."]}}